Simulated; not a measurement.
{"formula": "Eu5Sn3S12", "space_group": "Pmc2_1", "property": "orbital make-up of the electronic states", "method": {"name": "r²SCAN, with Löwdin's projections of the states", "program": "our DFT code", "known_error": "In our tests on 61 crystals, our DFT code and VASP agreed within 0.05 eV on a centre and 1 point on a share nine times in ten, but another choice of orbitals often changes a share by 10 to 60% of itself, and typically moves a centre by 0.1 eV, or by 0.3 for an early metal's d and 0.7 for a metal's p."}, "notes": ["Our DFT code projects the states on free atoms' orbitals, made orthogonal by Löwdin's method, and our own script averages over energy, so counts and shares are approximate.", "A shell's centre is the mean energy of the middle 80% of its filled states, over all its element's atoms, and its marks are the means around their 10% and 90% points. Its count includes its share of the bonds, so a formally empty shell has one too.", "Energies are from the Fermi level, and states are counted down to −12 eV, or −17 for Eu 5d, Sn 5s, Sn 5p and S 3p. A shell may have gaps between its marks, so its centre is a mean and needn't be a level. Weight in a distant band can pull a mark far out, and the centre too.", "Densities of states are of both spins, and are converged to about 5%, except beside narrow peaks and in dips. Those at the Fermi level are averaged over about 0.1 eV, so beside a steep edge they take in its tail.", "The rest of the states lies in shells that aren't named, such as most elements' outer s, or in no orbital, as between the atoms. Most metals' empty p shells aren't projected on, so their neighbours' counts and shares take in part of that weight.", "The d shell of Eu is wide enough to take in part of the neighbours' states, so its weight in the filled states and at the Fermi level can be too high.", "These states are calculated without spin–orbit coupling, which would split Eu 4f and Sn 5p.", "The remaining notes are on the crystal's structure and ground state.", "r²SCAN can make the volume of a compound of divalent Eu 5% too small.", "r²SCAN can choose the wrong magnetic order in a metal."], "caution": "The crystal's structure or ground state is in some doubt; see the notes after the results.", "structure": {"cell": {"a": 3.938, "b": 20.267, "c": 11.568}, "sites": [["Eu", "2a", 0, 0.0889, 0], ["Eu", "2a", 0, 0.1028, 0.3669], ["Eu", "2a", 0, 0.2603, 0.7817], ["Eu", "2a", 0, 0.3819, 0.4089], ["Eu", "2a", 0, 0.4123, 0.038], ["Sn", "2b", 0.5, 0.09, 0.6754], ["Sn", "2b", 0.5, 0.2488, 0.1885], ["Sn", "2b", 0.5, 0.4241, 0.6951], ["S", "2a", 0, 0.0226, 0.7604], ["S", "2a", 0, 0.1617, 0.5955], ["S", "2a", 0, 0.2442, 0.3379], ["S", "2a", 0, 0.2553, 0.0423], ["S", "2a", 0, 0.4902, 0.7551], ["S", "2b", 0.5, 0.0236, 0.4899], ["S", "2b", 0.5, 0.1234, 0.1837], ["S", "2b", 0.5, 0.1606, 0.8553], ["S", "2b", 0.5, 0.3195, 0.5905], ["S", "2b", 0.5, 0.3548, 0.8761], ["S", "2b", 0.5, 0.3729, 0.2166], ["S", "2b", 0.5, 0.4794, 0.4993]], "relaxed_in": "r²SCAN", "starting_structure": "a measured one from the Crystallography Open Database"}, "values": {"filled_shells": {"Eu 5d": {"electrons_per_atom": 1.5, "centre_eV": null, "lower_mark_eV": null, "upper_mark_eV": -1.6}, "Eu 4f": {"electrons_per_atom": 6.6, "centre_eV": -0.51, "lower_mark_eV": -0.9, "upper_mark_eV": -0.2}, "Sn 5s": {"electrons_per_atom": 1.2, "centre_eV": -8.35, "lower_mark_eV": -13.8, "upper_mark_eV": -5.5}, "Sn 5p": {"electrons_per_atom": 1.9, "centre_eV": null, "lower_mark_eV": null, "upper_mark_eV": -2.7}, "S 3p": {"electrons_per_atom": 4.6, "centre_eV": -2.69, "lower_mark_eV": -4.9, "upper_mark_eV": -1.3}}, "states_at_the_fermi_level_per_eV_per_atom": 1.05, "mean_states_per_eV_per_atom_in_ranges_from_the_fermi_level": {"−1.5 to 0 eV": 1.39, "−0.3 to 0 eV": 0.89, "0 to 0.3 eV": 0.34, "0 to 1.5 eV": 0.13}, "shares_at_the_fermi_level_percent": {"Eu 4f": 93, "S 3p": 5, "Eu 5d": 1, "the rest": 1}, "states_at_the_fermi_level_per_eV_per_atom_of_its_element": {"Eu 5d": 0.049, "Eu 4f": 3.92, "Sn 5s": 0.008, "Sn 5p": 0.006, "S 3p": 0.082}}, "ground_state": {"method": "r²SCAN", "program": "our DFT code", "energy_above_hull_meV_per_atom": 0, "magnetic_order": "ferromagnetic", "kind_of_order_is_decided_in_this_method": false}, "notes_on_the_results": {"notes": ["Part of Eu 5d lies far down, among the s bands, which pull its lower mark down to −12.7 eV, and can pull its centre too, which comes out at −4.70 eV, so neither is given as a value.", "Part of Sn 5p lies far down, among the s bands, which pull its lower mark down to −12.9 eV, and can pull its centre too, which comes out at −6.26 eV, so neither is given as a value.", "Within 1.5 eV of the Fermi level the density of states, per eV and atom and averaged over about 0.1 eV, is highest (3.07) at −0.35 eV. It stays above half of that from −0.83 to −0.28 eV. Unaveraged, it is under 0.002, as in a gap or a very light band, from about +0.18 to +0.43 eV.", "The remaining notes are on the crystal's structure and ground state.", "The magnetic order is undecided, since the lowest states are too close to rank with confidence.", "r²SCAN puts europium's filled 4f states too high, which often closes a gap, and then makes its magnetic order unreliable. In that functional the crystal's electrons nearly fill whole bands, so the real one may well be a semiconductor.", "Spin–orbit coupling takes the ground state's density of states at the Fermi level from 1.05 to 1.27 per eV per atom. So large a change may come from a sharp peak, and is then unreliable."]}, "run_times": {"this_property": ["Our DFT code, r²SCAN single point with density of states, with its SCF unconverged, 2 runs (40 atoms, 408-point k-mesh for the density of states, spin-polarised): 16 min (81 k-points) and 76 min (210 k-points) on 16 vCPUs.", "Our DFT code, r²SCAN single point with density of states, 2 runs (40 atoms, 408-point k-mesh for the density of states, spin-polarised): 88 min (81 k-points) and 2.1 h (210 k-points) on 32 vCPUs (Intel Xeon).", "Together these used 138 vCPU-hours."]}}